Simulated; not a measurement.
{"material": "Al0.67Sc0.33N with Hf on 18.8% of the cation sites and compensating vacancies on 6.25% of the cation sites, stress-free", "series": ["Wurtzites with 9 Hf on cation sites and 3 cation vacancies, in a cell of 48 formula units, stress-free: the host changes", "Al0.67Sc0.33N with 3n Hf on cation sites and n cation vacancies, in a cell of 48 formula units, stress-free: the number n changes", "Al0.67Sc0.33N with 9 X on cation sites and 3 cation vacancies, in a cell of 48 formula units, stress-free: the element X changes"], "method": "Plane-wave PAW DFT in our DFT code, with static nuclei, in a neutral periodic cell of 48 formula units, Al20Sc16Hf9N48. Structures were searched with the learned potential PET-MAD, which also proposed the steps, and relaxed on r²SCAN+rVV10's forces at the k-point (¼, ¼, ¼). Values in r²SCAN, PBEsol and LDA are each relaxed again in that functional, on its own lattice, and HSE06's are single points on the r²SCAN+rVV10 structures. Energies, gaps and charges are taken on four k-points that include Γ, after a search for lower electronic states, which also tries spin in the main method, and in the others if the gap is narrow. A gap is between the last filled and the first empty level there, a defect's included. The smooth cutoff is centred at 570 eV, or 510 eV in HSE06. The cell's size and c/a are free, and it keeps its hexagonal or cubic shape. The cations are in one fixed quasi-random arrangement. Coordinations are Hoppe's effective ones, with their weighted bond lengths. PET-MAD tried each compensating vacancy or guest anion on each site in turn, separately in each stress-free phase. The layered structure is the wurtzite's own cell, relaxed with each column's mean buckling held at zero, so it needn't be a minimum. Rock salt and zinc blende have a quasi-random arrangement of their own. Two cells' levels are lined up by the mean electrostatic potential at their N atoms. There is no vibrational, surface or interface energy.", "known_errors": ["The checks against measurements give mean differences, for r²SCAN+rVV10 unless another method is named. Our marks were set beforehand. A value's is in brackets, and changes between compositions or stresses have to be within 50% of their size, with 80% going the right way.", "The lattice constant a, against AlScN and GaScN films: 0.8% off on 13 values (mark 1%); the changes are 31% off; 9 of 9 go the right way. This met our marks.", "The ratio c/a, against AlScN, AlBN, GaScN and ZnMgO films: 0.9% off on 20 values (mark 1.5%); the changes are 33% off; 12 of 12 go the right way. This met our marks.", "The HSE06 gap, against AlScN, AlBN, AlYN and ZnMgO films: 12% off on 13 values (mark 10%); the changes are 39% off; 7 of 8 go the right way. This missed our marks.", "The dopant's share past which rock salt is lower than wurtzite, against where it first appears in films: 33% off on 4 values (mark 25%). This missed our marks. It's 49% against 35 to 40% in AlScN, 37% against 58% in ZnMgO, and 19% against 30% in AlCrN.", "Other dopants weren't checked, nor the effects of vacancies or strain.", "VASP's r²SCAN+rVV10 differs by 1% on 7 energies (of 339 meV per formula unit on average).", "In undoped crystals, on 33 energies (of 350 meV per formula unit on average), the differences from the RPA are 3% for r²SCAN+rVV10, 5% for r²SCAN, 9% for PBEsol, 6% for LDA and 4% for HSE06.", "A doped cell's stress-free phases are searched twice, the second time harder. So a lower form may remain.", "Another quasi-random arrangement of the dopants changed 36 energies between phases by 5% on average, and 27 meV per formula unit at most."], "doubts": ["Some of these results are doubtful; see the notes after them."], "energy_over_the_wurtzite_phase_meV_per_formula_unit": {"layered hexagonal (held flat)": {"r²SCAN+rVV10": 14.8, "r²SCAN": 18.1, "HSE06": 14.9, "methods_agree_on_the_sign": "yes among these, but the wurtzite phase isn't kept in PBEsol and LDA"}, "rock salt": {"r²SCAN+rVV10": -61.4, "r²SCAN": -20.4, "HSE06": -36.7, "methods_agree_on_the_sign": "yes among these, but the wurtzite phase isn't kept in PBEsol and LDA"}, "zinc blende": {"r²SCAN+rVV10": 208.1, "r²SCAN": 197.8, "HSE06": 207.4, "methods_agree_on_the_sign": "yes among these, but the wurtzite phase isn't kept in PBEsol and LDA"}}, "lowest_of_these": {"r²SCAN+rVV10": "rock salt", "r²SCAN": "rock salt", "HSE06": "rock salt"}, "changes": {"from": "AlN with Sc on 33.3% of the cation sites, stress-free", "the layered hexagonal (held flat) phase's energy over the wurtzite phase's, in meV per formula unit": {"r²SCAN+rVV10": -60.8, "r²SCAN": -68.2, "HSE06": -59.2, "methods_agree_on_the_sign": "yes among these, but the wurtzite phase isn't kept in PBEsol and LDA"}, "the rock salt phase's energy over the wurtzite phase's, in meV per formula unit": {"r²SCAN+rVV10": -163.3, "r²SCAN": -167.8, "HSE06": -145.7, "methods_agree_on_the_sign": "yes among these, but the wurtzite phase isn't kept in PBEsol and LDA"}, "the zinc blende phase's energy over the wurtzite phase's, in meV per formula unit": {"r²SCAN+rVV10": 104.5, "r²SCAN": 95.7, "HSE06": 100.5, "methods_agree_on_the_sign": "yes among these, but the wurtzite phase isn't kept in PBEsol and LDA"}, "the wurtzite phase's gap, in eV": {"r²SCAN+rVV10": -1.65, "r²SCAN": -1.59, "HSE06": -1.78, "methods_agree_on_the_sign": "yes among these, but the wurtzite phase isn't kept in PBEsol and LDA"}, "the wurtzite phase's last filled and first empty levels, in eV": {"HSE06": [1.13, -0.64]}}, "phases": {"wurtzite": {"search": "PET-MAD relaxed 291 starts, of which 50 kept this phase, and r²SCAN+rVV10 refined 4.", "r²SCAN+rVV10": {"a_A": 3.482, "c_A": 4.572, "c_over_a": 1.313, "mean_u": 0.4589, "least_and_most_buckling_of_a_column_A": [-0.02, 0.39], "volume_per_cation_site_A3": 23.99, "by_element": {"Al": {"coordination": 3.9, "bond_A": 1.931, "bader_charge_e": 2.5}, "Sc": {"coordination": 4.5, "bond_A": 2.124, "bader_charge_e": 1.9}, "Hf": {"coordination": 4.6, "bond_A": 2.089, "bader_charge_e": 2.34}, "N": {"coordination": 3.8, "bond_A": 2.017, "bader_charge_e": -2.11}}}, "r²SCAN": {"a_A": 3.477, "c_A": 4.623}, "gap_eV": {"r²SCAN+rVV10": 2.05, "r²SCAN": 2.16, "HSE06": 2.8}, "lowest_sites_found": [{"what": "cation vacancy", "bonded_sites": ["N", "N", "N", "N"], "nearest_dopant_A": 3.0, "nearest_vacancy_A": 4.6}, {"what": "cation vacancy", "bonded_sites": ["N", "N", "N", "N"], "nearest_dopant_A": 3.0, "nearest_vacancy_A": 3.5}, {"what": "cation vacancy", "bonded_sites": ["N", "N", "N", "N"], "nearest_dopant_A": 3.0, "nearest_vacancy_A": 3.5}]}, "layered hexagonal (held flat)": {"r²SCAN+rVV10": {"a_A": 3.528, "c_A": 4.395, "c_over_a": 1.246, "mean_u": 0.5, "least_and_most_buckling_of_a_column_A": [0.0, 0.0], "volume_per_cation_site_A3": 23.69, "by_element": {"Al": {"coordination": 4.3, "bond_A": 1.979, "bader_charge_e": 2.5}, "Sc": {"coordination": 4.7, "bond_A": 2.127, "bader_charge_e": 1.89}, "Hf": {"coordination": 4.7, "bond_A": 2.092, "bader_charge_e": 2.34}, "N": {"coordination": 4.2, "bond_A": 2.048, "bader_charge_e": -2.11}}}, "r²SCAN": {"a_A": 3.534, "c_A": 4.403}, "PBEsol": {"a_A": 3.529, "c_A": 4.378}, "LDA": {"a_A": 3.502, "c_A": 4.338}, "gap_eV": {"r²SCAN+rVV10": 1.68, "r²SCAN": 1.71, "PBEsol": 1.28, "LDA": 1.22, "HSE06": 2.43}, "last_filled_and_first_empty_levels'_shifts_from_the_wurtzite_phase_eV": {"HSE06": [0.22, -0.15]}}, "rock salt": {"search": "PET-MAD relaxed 211 starts, of which 211 kept this phase, and r²SCAN+rVV10 refined 10.", "r²SCAN+rVV10": {"a_A": 4.335, "volume_per_cation_site_A3": 20.36, "by_element": {"Sc": {"coordination": 5.7, "bond_A": 2.192, "bader_charge_e": 1.89}, "Al": {"coordination": 5.5, "bond_A": 2.073, "bader_charge_e": 2.51}, "Hf": {"coordination": 5.7, "bond_A": 2.161, "bader_charge_e": 2.37}, "N": {"coordination": 5.3, "bond_A": 2.133, "bader_charge_e": -2.12}}}, "r²SCAN": {"a_A": 4.343}, "PBEsol": {"a_A": 4.327}, "LDA": {"a_A": 4.292}, "gap_eV": {"r²SCAN+rVV10": 0.79, "r²SCAN": 0.82, "PBEsol": 0.38, "LDA": 0.31, "HSE06": 1.44}, "last_filled_and_first_empty_levels'_shifts_from_the_wurtzite_phase_eV": {"HSE06": [0.03, -1.33]}, "lowest_sites_found": [{"what": "cation vacancy", "bonded_sites": ["N", "N", "N", "N", "N", "N"], "nearest_dopant_A": 3.1, "nearest_vacancy_A": 3.1}, {"what": "cation vacancy", "bonded_sites": ["N", "N", "N", "N", "N", "N"], "nearest_dopant_A": 3.1, "nearest_vacancy_A": 5.3}, {"what": "cation vacancy", "bonded_sites": ["N", "N", "N", "N", "N", "N"], "nearest_dopant_A": 3.1, "nearest_vacancy_A": 3.1}]}, "zinc blende": {"search": "PET-MAD relaxed 211 starts, of which 211 kept this phase, and r²SCAN+rVV10 refined 3.", "r²SCAN+rVV10": {"a_A": 4.657, "volume_per_cation_site_A3": 25.24, "by_element": {"Sc": {"coordination": 3.9, "bond_A": 2.084, "bader_charge_e": 1.87}, "Al": {"coordination": 4.0, "bond_A": 1.915, "bader_charge_e": 2.48}, "Hf": {"coordination": 4.1, "bond_A": 2.061, "bader_charge_e": 2.3}, "N": {"coordination": 3.6, "bond_A": 1.992, "bader_charge_e": -2.09}}}, "r²SCAN": {"a_A": 4.67}, "PBEsol": {"a_A": 4.653}, "LDA": {"a_A": 4.612}, "gap_eV": {"r²SCAN+rVV10": 1.72, "r²SCAN": 1.7, "PBEsol": 1.39, "LDA": 1.41, "HSE06": 2.39}, "last_filled_and_first_empty_levels'_shifts_from_the_wurtzite_phase_eV": {"HSE06": [-0.1, -0.51]}, "lowest_sites_found": [{"what": "cation vacancy", "bonded_sites": ["N", "N", "N", "N"], "nearest_dopant_A": 3.3, "nearest_vacancy_A": 5.7}, {"what": "cation vacancy", "bonded_sites": ["N", "N", "N", "N"], "nearest_dopant_A": 3.3, "nearest_vacancy_A": 3.3}, {"what": "cation vacancy", "bonded_sites": ["N", "N", "N", "N"], "nearest_dopant_A": 3.3, "nearest_vacancy_A": 3.3}]}}, "r²SCAN+rVV10_structure_of_the_wurtzite_phase": {"cell_A": [[10.445, 0.0, 0.0], [0.0, 12.06, 0.0], [0.0, 0.0, 9.143]], "fractional_positions": {"Al": "0.0026 0.0118 0.0118; 0.1619 0.2405 0.0204; 0.9818 0.1554 0.2667; 0.0019 0.0039 0.5135; 0.9980 0.1627 0.7591; 0.1573 0.9238 0.2574; 0.0073 0.5071 0.5160; 0.1620 0.9255 0.7617; 0.3355 0.1629 0.2533; 0.5067 0.4102 0.2782; 0.4930 0.2434 0.4914; 0.3433 0.4971 0.0166; 0.5022 0.7493 0.0116; 0.4973 0.9168 0.2484; 0.4984 0.7581 0.5057; 0.4967 0.9147 0.7687; 0.8358 0.2429 0.9979; 0.6699 0.1666 0.2721; 0.8435 0.9234 0.2488; 0.8424 0.9277 0.7681", "Sc": "0.1660 0.4134 0.2351; 0.9917 0.4977 0.9816; 0.1614 0.7561 0.9752; 0.1672 0.7565 0.5119; 0.3275 0.9988 0.0008; 0.4984 0.2515 0.0001; 0.3291 0.9948 0.4927; 0.3292 0.1637 0.7462; 0.5042 0.4172 0.7165; 0.3379 0.6749 0.2402; 0.3345 0.5021 0.4822; 0.3372 0.6707 0.7475; 0.6685 0.0018 0.0037; 0.8288 0.4044 0.2734; 0.8370 0.7596 0.9843; 0.6650 0.6650 0.2622", "Hf": "0.1539 0.2443 0.4834; 0.1721 0.4098 0.7503; 0.0036 0.6681 0.2364; 0.6656 0.9893 0.4885; 0.6739 0.1652 0.7311; 0.8334 0.4084 0.7036; 0.6626 0.4946 0.9932; 0.8481 0.7582 0.5079; 0.6659 0.6735 0.7345", "N": "0.9995 0.0018 0.2176; 0.1630 0.2345 0.2334; 0.0007 0.1500 0.4684; 0.1564 0.4193 0.4811; 0.9996 0.0037 0.7221; 0.1527 0.2403 0.7154; 0.0055 0.1678 0.9720; 0.1817 0.4053 0.9863; 0.9990 0.4973 0.2171; 0.1676 0.7668 0.2275; 0.0061 0.6586 0.4713; 0.1506 0.9247 0.4682; 0.0052 0.4891 0.7379; 0.1835 0.7732 0.7395; 0.9965 0.6684 0.0052; 0.1511 0.9311 0.9719; 0.3326 0.0006 0.2365; 0.5020 0.2440 0.2398; 0.3346 0.1674 0.4756; 0.4875 0.3963 0.4815; 0.3362 0.9914 0.7352; 0.5005 0.2449 0.7256; 0.3206 0.1706 0.9835; 0.4893 0.4188 0.9654; 0.3473 0.4939 0.2319; 0.5049 0.7631 0.2203; 0.3462 0.6783 0.4803; 0.4970 0.9080 0.4613; 0.3318 0.5012 0.7147; 0.5014 0.7650 0.7208; 0.3461 0.6589 0.9883; 0.4995 0.9055 0.9778; 0.6675 0.9993 0.2396; 0.8282 0.2278 0.2128; 0.6424 0.1551 0.4838; 0.8590 0.4295 0.4893; 0.6674 0.9888 0.7291; 0.8445 0.2401 0.7500; 0.6705 0.1674 0.9656; 0.8269 0.4014 0.9835; 0.6528 0.4923 0.2246; 0.8362 0.7643 0.2385; 0.6662 0.6977 0.4927; 0.8508 0.9263 0.4647; 0.6714 0.5042 0.7517; 0.8257 0.7741 0.7361; 0.6596 0.6725 0.9790; 0.8481 0.9340 0.9769"}}, "notes_on_the_results": {"doubts": ["In PBEsol, the wurtzite phase flattened into the non-polar layered structure. It ended with a mean buckling of 0.1 Å, 17 columns flat, and its atoms 0.14 Å rms sideways from their sites.", "In LDA, the wurtzite phase flattened into the non-polar layered structure. It ended with a mean buckling of 0.1 Å, 18 columns flat, and its atoms 0.14 Å rms sideways from their sites."]}, "run_times": ["one phase's search with PET-MAD, and its r²SCAN+rVV10 relaxations in our DFT code, 6 runs (93 atoms): 409 to 2,208 s each on 8 vCPUs (AMD EPYC, Intel Xeon).", "one route's r²SCAN+rVV10 relaxations and elastic bands in our DFT code, with starts and steps from PET-MAD (93 atoms): 567 s on 8 vCPUs (Intel Xeon).", "r²SCAN+rVV10 single points in our DFT code, with a search for lower electronic states and Bader charges (93 atoms): 760 s on 8 vCPUs (AMD EPYC).", "the phases, bands and saddle relaxed again in r²SCAN, in our DFT code, with steps from PET-MAD (93 atoms): 383 s on 8 vCPUs (Intel Xeon).", "r²SCAN single points in our DFT code, with a search for lower electronic states (93 atoms): 349 s on 8 vCPUs (AMD EPYC).", "the phases, bands and saddle relaxed again in PBEsol, in our DFT code, with steps from PET-MAD (93 atoms): 626 s on 8 vCPUs (Intel Xeon).", "PBEsol single points in our DFT code, with a search for lower electronic states (93 atoms): 262 s on 8 vCPUs (Intel Xeon).", "the phases, bands and saddle relaxed again in LDA, in our DFT code, with steps from PET-MAD (93 atoms): 189 s on 8 vCPUs (Intel Xeon).", "LDA single points in our DFT code, with a search for lower electronic states (93 atoms): 213 s on 8 vCPUs (Intel Xeon).", "HSE06 single points in our DFT code, with a search for lower electronic states (93 atoms): 1,919 s on 16 vCPUs (Intel Xeon)."]}